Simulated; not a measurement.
{"formula": "VCoRh2", "space_group": "P4/mmm", "property": "magnetic ordering temperature, exchange couplings and magnons", "method": {"name": "r²SCAN linear response, with a classical Monte Carlo", "program": "The DFT code and UppASD 6.0.2"}, "notes": ["The spins are turned slightly, with all the electrons free to relax, and the energy is mapped on E = −Σ J e·e over pairs of unit vectors, so a positive J favours parallel spins.", "The Curie–Weiss temperature is much rougher than an ordering temperature, and can have the wrong sign where couplings compete.", "A coupling's neighbours are the number of such pairs that an atom of its first site has, on average.", "The remaining notes are on the crystal's structure and ground state.", "r²SCAN puts the magnetic metals Cr, Fe and Co too low in energy beside many of their compounds, so one that has been made can seem unstable, most of all where that element is among its competing phases.", "r²SCAN can give a metal moments that are too large, or that the real one lacks, and can choose the wrong order."], "caution": "Some of these results are doubtful; see the notes after them.", "structure": {"cell": {"a": 3.803, "c": 3.577}, "sites": [["V", "1a", 0, 0, 0], ["Co", "1c", 0.5, 0.5, 0], ["Rh", "2e", 0, 0.5, 0.5]], "relaxed_in": "r²SCAN", "starting_structure": "a calculated one from the Alexandria database"}, "values": {"curie_temperature_K": 763, "mean_field_temperature_K": 981, "curie_weiss_temperature_K": -138, "model_keeps_the_order": true, "magnon_bandwidth_meV": 677, "spin_wave_stiffness_meV_Å2": 1150, "exchange_stiffness_pJ_per_m": 14, "mean_spins_with_what_they_induce_μB": {"V": 0.66, "Co": 2.26}, "chief_couplings": [{"pair": "V–Co", "distance_Å": 2.69, "neighbours": 4, "spins": "opposed", "J_meV": -31.8}, {"pair": "V–Co", "distance_Å": 4.48, "neighbours": 8, "spins": "opposed", "J_meV": -8.1}, {"pair": "V–V", "distance_Å": 3.58, "neighbours": 2, "spins": "parallel", "J_meV": -8.3}, {"pair": "V–V", "distance_Å": 3.8, "neighbours": 4, "spins": "parallel", "J_meV": -4.3}, {"pair": "V–V", "distance_Å": 5.22, "neighbours": 8, "spins": "parallel", "J_meV": 3.7}, {"pair": "Co–Co", "distance_Å": 3.58, "neighbours": 2, "spins": "parallel", "J_meV": 30.4}, {"pair": "Co–Co", "distance_Å": 3.8, "neighbours": 4, "spins": "parallel", "J_meV": 17.4}, {"pair": "Co–Co", "distance_Å": 5.22, "neighbours": 8, "spins": "parallel", "J_meV": -5.9}, {"pair": "Co–Co", "distance_Å": 7.15, "neighbours": 2, "spins": "parallel", "J_meV": -5.1}]}, "ground_state": {"method": "r²SCAN", "program": "dft", "energy_above_hull_meV_per_atom": 27, "magnetic_order": "ferrimagnetic"}, "notes_on_the_results": {"notes": ["In this calculation it is a metal. The moment on Rh (0.34 μB) counts as induced, and not as a spin. Induced moments are by Hirshfeld's partitioning.", "All of one atom's couplings add up to: V +191, Co +302 meV. In such a sum each counts as positive where it favours this order. The model fades them out between 12 and 24 Å, and each sum is of the faded ones, though the chief couplings are given whole. In the model, parallel spins lie 213 meV per spin above this order, with the structure held.", "In the model this order is stable against every small turn, so no spiral, canting or other order lies lower.", "Pairs with the small moments of V carry 71% of the couplings. Such moments change their size as they turn, which the model leaves out, so the temperatures are rough. In a ferrimagnet the Curie–Weiss temperature describes only the susceptibility far above the transition, and says little about the transition itself.", "The magnons are from linear spin-wave theory without anisotropy. Their stiffness is the geometric mean of three principal values that run from 810 to 1400 meV Å². The higher magnons would be broadened by the electrons' spin flips.", "The response is on a k-mesh of 2,000 points, with a smearing of 0.1 eV.", "A metal's distant couplings converge slowly. In our test on 142 metals of up to 16 atoms, by the force theorem, a k-mesh 1.5 times as fine, with the couplings faded out by 36 Å, changed the mean-field temperature by a median 1%. It changed those stiffnesses and magnon speeds that we would give as values by a median 3%, and one in ten by over 14%, and it reversed the order's stability against small turns in 9 of the metals."]}, "run_times": {"this_property": ["r²SCAN single point (4 atoms, 250 k-points, spin-polarised, light settings): 7 s on 4 vCPUs (AMD EPYC).", "r²SCAN single point with exchange couplings (4 atoms, 2,000 k-points, spin-polarised): 6.1 min on 4 vCPUs (Intel Xeon).", "UppASD, classical Heisenberg Monte Carlo temperature scan with the model's ground state and spin waves (2 spins and 2,188 couplings per cell, supercells of some thousands of spins): 6.5 min on 4 vCPUs (Intel Xeon).", "Together these used 51 vCPU-minutes."]}}